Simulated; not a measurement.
{"formula": "SrFe2B6", "space_group": "Immm", "property": "altermagnetism and spin splitting", "method": {"name": "r²SCAN", "program": "dft", "known_error": "Its classing of a given order agreed with a second analysis for all 137 antiferromagnets in our tests, so it is as sure as the calculated order and structure."}, "notes": ["The remaining notes are on the crystal's structure and ground state.", "r²SCAN puts the magnetic metals Cr, Fe and Co too low in energy beside many of their compounds, so one that has been made can seem unstable, most of all where that element is among its competing phases.", "A non-collinear magnetic order, of which none was calculated, may be lower.", "r²SCAN can give a metal moments that are too large, or that the real one lacks, and can choose the wrong order."], "caution": "The crystal's structure or ground state is in some doubt; see the notes after the results.", "values": {"is_altermagnet": false, "largest_spin_moment_within_a_sphere_μB": 1.63}, "structure": {"cell": {"a": 3.072, "b": 6.569, "c": 8.306}, "sites": [["Sr", "2a", 0, 0, 0], ["Fe", "4j", 0.5, 0, 0.3415], ["B", "4h", 0, 0.1346, 0.5], ["B", "8l", 0, 0.2317, 0.3028]], "relaxed_in": "r²SCAN", "starting_structure": "a calculated one from the Alexandria database"}, "ground_state": {"method": "r²SCAN", "program": "dft", "energy_above_hull_meV_per_atom": 143, "magnetic_order": "antiferromagnetic"}, "notes_on_the_results": {"notes": ["In the calculated order, spins are parallel out to 3.07 Å, and opposed in half of the Fe–Fe pairs at 3.93 Å and in none at 4.05 Å. The real crystal's pattern can be another.", "It isn't an altermagnet, since a translation takes one spin's atoms to the other's, which makes the two spins' bands the same at every k-point. None of the orders that were searched is one.", "The remaining notes are on the crystal's structure and ground state.", "In its magnetic order, a distortion strains the crystal by up to 0.3% and shifts atoms by up to 0.03 Å, which is averaged out in the structure that is given."]}}